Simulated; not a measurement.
{"formula": "CrPt2Cu", "space_group": "I4/mmm", "property": "magnetic ground state among collinear orders", "method": {"name": "r²SCAN", "program": "our DFT code", "known_error": "On metals of V to Ni other than oxides and halides in our tests, it told rightly whether a magnet has a net moment or is an antiferromagnet in 82 of 96, made strong magnets' net moments 14% too large on average, and gave moments to 13 of 22 that have no magnetic order. Its competing phases and elements may have used any of our builds. Put on one zero, their energies agreed within 0.13 meV per atom in nine of ten, but about one magnetic run in fifty ended in another state."}, "notes": ["The moments are spins alone, and a site's is that within a sphere whose radius is about 0.4 of its atom's shortest bond.", "The values with spin–orbit coupling rest on a further run, with no atom moved and the spins started along c. All the others leave it out.", "Plain r²SCAN's moments in the antiferromagnetic metals that we tested were about right where the measured ones are large, but 1 to 2 μB too high where those are about 2 μB or less. Plain r²SCAN also gives moments, small or large, to many metals that have no magnetic order."], "caution": "Some of these results are doubtful; see the notes after them.", "structure": {"cell": {"a": 3.891, "c": 7.358}, "sites": [["Cr", "2a", 0, 0, 0], ["Pt", "4d", 0, 0.5, 0.25], ["Cu", "2b", 0, 0, 0.5]], "relaxed_in": "r²SCAN", "starting_structure": "a calculated one from the Alexandria database"}, "values": {"magnetic_order": "antiferromagnetic", "kind_of_order_is_decided_in_this_method": true, "net_moment_μB_per_formula_unit": 0.0, "site_moments_μB": {"Cr": [2.97, -2.97]}, "with_spin_orbit": {"sizes_of_spin_moments_μB": {"Cr": 2.96}}, "without_it_on_the_same_k_points": {"sizes_of_spin_moments_μB": {"Cr": 2.97}}, "list_of_orders": [{"order": "spins opposed in half of the Cr–Cr pairs at 3.90 Å, half at 4.58 Å and all at 7.30 Å", "energy_meV_per_magnetic_atom": -89}, {"order": "the ground state's order (spins opposed in half of the Cr–Cr pairs at 3.90 Å, 3/4 at 4.58 Å and none at 7.30 Å)", "energy_meV_per_magnetic_atom": -86}, {"order": "spins opposed in none of the Cr–Cr pairs at 3.90 Å, all at 4.58 Å and none at 7.30 Å", "energy_meV_per_magnetic_atom": -40}, {"order": "spins opposed in all of the Cr–Cr pairs at 3.90 Å, half at 4.58 Å and all at 7.30 Å", "energy_meV_per_magnetic_atom": -37}, {"order": "parallel spins", "energy_meV_per_magnetic_atom": 0}]}, "ground_state": {"method": "r²SCAN", "program": "our DFT code", "energy_above_hull_meV_per_atom": 0}, "repeats": [{"of": "relaxation and ground state", "report": ["VASP relaxed CrPt₂Cu again in r²SCAN, from our DFT code's structure but with its own starting spins, with VASP's own PAW files and energies of the elements. Our DFT code's values are in brackets.", "It has space group I4/mmm, with a = 3.892 Å (3.891 Å), c = 7.354 Å (7.358 Å).", "Formation energy: −0.345 eV per atom (−0.341).", "Volume: 13.92 Å³ per atom (13.93).", "Gap: 0.00 eV (0.00).", "Net moment: 0.00 μB per formula unit (0.00).", "Largest site moment: 2.97 μB (2.97).", "Magnetism: antiferromagnetic, with no net moment. Spins are opposed in half of the Cr–Cr pairs at 3.89 Å and in 3/4 at 4.59 Å. The moments within atomic spheres, whose radii are about 0.4 of each atom's shortest bond and so grow with it, are Cr ±2.97 μB.", "This is the lowest state found from seven collinear starts. On the structure relaxed from parallel spins, rougher runs with fewer k-points give the states these energies in meV per Cr, by the share of Cr–Cr pairs that are opposed: half at 3.91 Å, half at 4.57 Å and all at 7.29 Å, −88; this order (half at 3.91 Å, 3/4 at 4.57 Å and none at 7.29 Å), −85; all at 3.91 Å, half at 4.57 Å and all at 7.29 Å, −39; none at 3.91 Å, all at 4.57 Å and none at 7.29 Å, −39; parallel, 0. With each relaxed and with the full k-points, this state lies 88 meV per Cr below parallel spins. The order that is lowest in the list ends 1.2 meV per Cr above this one. The list leaves out further states, from −30 up."], "run_times": {"this_calculation": ["VASP, r²SCAN single point, 7 runs (light settings): from 61 s (4 atoms, 75 k-points, spin-polarised) to 7.5 min (8 atoms, 300 k-points, spin-polarised) on 4 vCPUs (AMD EPYC), summing to 24 min.", "VASP, r²SCAN single point, 6 runs (spin-polarised): from 3.6 min (8 atoms, 400 k-points) to 59 min (8 atoms, 1,152 k-points) on 16 vCPUs (AMD EPYC), summing to 1.8 h.", "VASP, r²SCAN single point (16 atoms, 576 k-points, spin-polarised): 30 min on 32 vCPUs (Intel Xeon).", "The learned potential PET-OMat, finite-difference Hessian to precondition DFT's relaxation, 6 runs: from 7 s (4 atoms) to 9 s (16 atoms) on 4 vCPUs (AMD EPYC), summing to 49 s.", "VASP, r²SCAN relaxation, 4 runs (spin-polarised): from 81 s (4 atoms, 400 k-points, 2 steps) to 2.2 h (16 atoms, 96 k-points, 9 steps) on 16 vCPUs, summing to 2.4 h.", "VASP, r²SCAN relaxation, 2 runs (spin-polarised, 2 steps): 16 min (8 atoms, 1,152 k-points) and 41 min (16 atoms, 576 k-points) on 32 vCPUs (AMD EPYC).", "VASP, r²SCAN single point with band energies (16 atoms, 576 k-points, bands at 102 k-points, spin-polarised): 51 min on 32 vCPUs (Intel Xeon).", "Together these used 142 vCPU-hours."]}}], "notes_on_the_results": {"notes": ["By their coarse meshes of k-points, the list's energies can be several meV off.", "Spins are opposed in half of the Cr–Cr pairs at 3.89 Å and in 3/4 at 4.59 Å.", "This is the lowest state found from seven collinear starts. The list's distances and energies, per Cr, are from rougher runs with fewer k-points, on the structure relaxed from parallel spins. With the two compared states relaxed and with the full k-points, this state lies 89 meV per Cr below parallel spins. The order that is lowest in the list ends 0.9 meV per Cr above this one. The list leaves out further states, from −32 up."]}}